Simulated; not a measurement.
{"formula": "HfAuB", "space_group": "Cmcm", "property": "Mössbauer parameters", "of": {"nucleus": "197Au"}, "method": {"name": "r²SCAN", "program": "dft", "known_error": "Those of linear gold(I) were 11 to 38% too small, and those of square-planar gold(III) up to 1.9 mm/s off, most of all where the measured one is near zero."}, "notes": ["Spin–orbit coupling is left out, which can move the gradients at and beside Hf and Au. In our tests it moved some heavy elements' by next to nothing, and Bi's in Bi₂Se₃ by over half.", "The line was fitted to shifts from −1.47 to +2.45 mm/s, so one outside that range may be further off."], "values": {"sites": {"Au": {"isomer_shift_mm_per_s": null, "quadrupole_splitting_mm_per_s": -1.06, "Vzz_1e21_V_per_m2": -9.72, "asymmetry": 0.39, "Vzz_axis": "along b (towards a neighbouring B)"}}}, "structure": {"cell": {"a": 3.569, "b": 14.649, "c": 3.218}, "sites": [["Hf", "4c", 0, 0.0889, 0.25], ["Au", "4c", 0, 0.3016, 0.25], ["B", "4c", 0, 0.4714, 0.25]], "relaxed_in": "r²SCAN", "starting_structure": "a calculated one from the Alexandria database"}, "ground_state": {"method": "r²SCAN", "program": "dft", "energy_above_hull_meV_per_atom": 77, "magnetic_order": "none"}, "notes_on_the_results": {"notes": ["The parameters are for atoms at rest. Velocities are for the γ ray of 77.3 keV. The splitting has the sign of eQVzz, for the ground level's tabulated quadrupole moment Q of +547 mb (Stone, IAEA, INDC(NDS)-0833, 2021).", "At Au the isomer shift comes out as +3.04 mm/s.", "By Löwdin's projections in the DFT code, Au's d orbitals hold 9.56 electrons, and dxy + dx²−y² − (dxz + dyz)/2 − dz² is +0.06, with z along the axis of Vzz. These counts move charge from anions to cations, so they compare only between sites with like neighbours, and to about 0.03 electron. A positive imbalance makes Vzz more positive, but uneven p orbitals, which aren't counted, often outweigh it.", "The isomer shift is against a source in Pt, from the density at the nucleus by a straight line that is fitted to the measured shifts of 12 sites. It misses those by nearly a fifth of their range, so the shift isn't given as a value."]}, "run_times": {"this_property": ["r²SCAN single point with electric field gradients (6 atoms, 4,608 k-points): 2.8 min on 4 vCPUs (Intel Xeon).", "r²SCAN single point with electric field gradients on a coarser k-mesh as a check (6 atoms, 2,160 k-points): 60 s on 4 vCPUs (Intel Xeon).", "r²SCAN single point (6 atoms, 1,024 k-points): 31 s on 4 vCPUs (Intel Xeon).", "Together these used 17 vCPU-minutes."]}}